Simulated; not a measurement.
{"property": "migration barrier of a dopant or an impurity", "host": "Ga2O3", "host_structure": "β-phase", "guest": "Cr", "defect": "interstitial Cr", "charge": 3, "unpaired_electrons": 3, "choice_of_charge": "A rough first look in r²SCAN tried the charges +3, +2, +1 and 0. This one was taken as the lowest of those over part of the gap. It needn't be the stable one at a given Fermi level.", "definition": "The highest point of the lowest path that was found on which the guest can travel without end in at least one direction, counted from the defect's lowest form (a form is a relaxed local minimum), at a fixed charge and spin. As for diffusion in equilibrium, the path needn't pass through that form, though a guest that starts there has to get out of it first. The guest may take a host atom's site while that atom stays beside it (within 3.3 Å for the lowest form, unless the path has a lower one, and about 4.5 Å on the way, or 0.3 Å more in the larger cell). It leaves out the energy to form the defect, and any trapping at others.", "method": "Plane-wave PAW DFT in our DFT code, on the host's r²SCAN lattice, with the supercell fixed and all atoms free. Forms were relaxed from many starts and joined by climbing-image elastic bands, in r²SCAN at 420 eV, in 90 sites with one mean-value k-point. The search then went on from its low forms and hops in 240 sites with one mean-value k-point. In all it took 230 relaxations and 222 bands in r²SCAN. r²SCAN's barrier is from single points on the deciding structures, at 520 eV with 2×2×2 k-points. HSE06's adds to each of those the change from r²SCAN to HSE06 in the 90-site cell, where both relaxed the forms and the bands. HSE06 had no search of its own. The number of unpaired electrons was held, and a path on which it changes could be lower. A charged cell has a uniform background, and no correction, which would nearly cancel in a barrier. There is no zero-point, thermal, spin–orbit or added dispersion term.", "known_errors": "Against measured barriers of interstitials, r²SCAN missed 13 in covalent semiconductors, mostly silicon, by 0.11 eV on average (at worst 0.75 too low); 5 of H, Li and He in TiO₂, SnO₂ and In₂O₃ by 0.42 eV on average (at worst 1.15 too low); and 10 loosely measured ones, most in nitrides, by 0.43 eV on average (at worst 1.15 too low). HSE06 did about as well. None was of a halogen or in HfO₂, ZrO₂ or Al₂O₃, and a measured barrier can include trapping or be along a harder direction. The search can miss a lower form or path. A second one, with other random starts and twice the effort, moved 3 of 97 barriers by over 0.1 eV. VASP, on the same structures, came within 0.02 eV of 18 r²SCAN barriers of closed-shell defects in hosts with a gap, on average, and 0.11 at worst.", "doubts": ["Some of these results are doubtful; see the notes after them."], "migration_barrier_eV": {"r2SCAN": 1.43, "HSE06": 1.44}, "r2SCAN_barrier_is_for_travel": "along [0 0 1]", "directions": {"about": "These are r²SCAN's as relaxed, and those by extent count from form A. Directions and planes are in the conventional cell, and stand for their equivalents, which together may span more dimensions than one path does. All but the lowest had a lighter search, and so are upper bounds.", "r2SCAN_barriers_by_extent_of_travel_eV": {"along [0 0 1]": 1.43}}, "path": {"about": "Structures and energies here are r²SCAN's as relaxed, before the final single points, and energies count from form A. A letter stands for all of a form's copies by symmetry, and a hop may be taken either way. Up to five of the lowest forms are listed, with those on the path. Other atoms than those named may lie well off their sites.", "forms": {"A": {"r2SCAN_energy_eV": 0.0, "is": "Cr between the sites, with a displaced Ga atom 2.9 Å from it. Nearest to the guest are 6 O at 1.88 to 2.10 Å."}, "B": {"r2SCAN_energy_eV": 0.0, "is": "Cr between the sites. Nearest to the guest are 6 O at 1.97 to 1.98 Å."}, "C": {"r2SCAN_energy_eV": 0.02, "is": "Cr between the sites, with a displaced Ga atom 2.9 Å from it. Nearest to the guest are 6 O at 1.88 to 2.13 Å."}, "D": {"r2SCAN_energy_eV": 0.02, "is": "Cr between the sites. Nearest to the guest are 6 O at 1.91 to 2.05 Å."}, "E": {"r2SCAN_energy_eV": 0.08, "is": "Cr between the sites. Nearest to the guest are 6 O at 1.92 to 2.06 Å."}, "F": {"r2SCAN_energy_eV": 0.15, "is": "Cr between the sites. Nearest to the guest are 6 O at 1.92 to 2.07 Å."}, "G": {"r2SCAN_energy_eV": 0.24, "is": "Cr between the sites. Nearest to the guest are 6 O at 1.93 to 2.04 Å."}, "H": {"r2SCAN_energy_eV": 0.86, "is": "Cr 0.8 Å from a site of Ga, with a displaced Ga atom 2.7 Å from it. Nearest to the guest are 5 O at 1.84 to 2.13 Å."}}, "hops": [{"hop": 1, "between": ["E", "A"], "largest_moves": "Ga by 0.8 Å", "r2SCAN_energies_along_it_eV": [0.08, 0.16, 0.11, 0.03, 0.0]}, {"hop": 2, "between": ["B", "E"], "largest_moves": "Ga by 0.7 Å", "r2SCAN_energies_along_it_eV": [0.0, 0.06, 0.16, 0.11, 0.08]}, {"hop": 3, "between": ["H", "A"], "largest_moves": "Cr by 1.2 Å", "r2SCAN_energies_along_it_eV": [0.86, 0.91, 1.43, 0.51, 0.0], "is_the_highest": true, "its_moments_or_occupations_change_on_the_way": true}, {"hop": 4, "between": ["C", "H"], "largest_moves": "Cr by 1.1 Å", "r2SCAN_energies_along_it_eV": [0.02, 0.18, 0.67, 1.29, 0.86]}, {"hop": 5, "between": ["F", "C"], "largest_moves": "Ga by 0.8 Å", "r2SCAN_energies_along_it_eV": [0.15, 0.22, 0.14, 0.04, 0.02]}, {"hop": 6, "between": ["G", "F"], "largest_moves": "Ga by 0.8 Å", "r2SCAN_energies_along_it_eV": [0.24, 0.33, 0.26, 0.18, 0.15]}], "a_sequence_of_hops_that_repeats": [1, 2, 2, 1, 3, 4, 5, 6, 6, 5, 4, 3], "at_the_highest_saddle": "Nearest to the guest are 2 O at 1.80 Å and 2 O at 2.01 to 2.17 Å."}, "r2SCAN_as_relaxed_by_sites_in_the_supercell_eV": {"90": 1.48, "240": 1.43, "90, for the larger cell's form and saddle": 1.48}, "structures": {"about": "The cells are the host's r²SCAN ones. The atoms are those within 4.5 Å of the guest, in Å from it, as r²SCAN relaxed them. The saddle needn't lie beside the lowest form.", "space_group": "C2/m (12)", "conventional_cell_ang": [[12.255, 0.0, 0.0], [0.0, 3.039, 0.0], [-1.386, 0.0, 5.64]], "supercell_ang": [[13.641, 0.0, -5.64], [-2.772, 9.117, 11.281], [-2.772, -9.117, 11.281]], "lowest_form": ["Cr 0.00 0.00 0.00", "O 0.36 -1.48 -1.11", "O 0.36 1.48 -1.11", "O -1.93 0.00 -0.08", "O 1.92 0.00 0.62", "O -0.21 -1.38 1.57", "O -0.21 1.38 1.57", "Ga 0.97 0.00 2.24", "Ga 2.28 1.58 -0.86", "Ga 2.28 -1.58 -0.86", "Ga -2.20 0.00 -1.91", "Ga -2.25 -1.54 1.37", "Ga -2.25 1.54 1.37", "O 2.62 0.00 -1.94", "Ga -0.67 -2.98 -1.39", "Ga -0.67 2.98 -1.39", "O -1.11 0.00 -3.27", "O -2.55 0.00 2.46", "O -2.05 -2.94 -0.09", "O -2.05 2.94 -0.09", "Ga 0.71 -3.01 1.92", "Ga 0.71 3.01 1.92", "O 2.04 -3.03 0.62", "O 2.04 3.03 0.62", "O 1.29 0.00 3.93", "Ga 4.00 0.00 1.31", "Ga 2.05 0.00 -3.68", "O -3.56 1.36 -1.95", "O -3.56 -1.36 -1.95", "O 4.09 1.49 -0.08", "O 4.09 -1.49 -0.08", "O 1.09 -1.53 -3.99", "O 1.09 1.53 -3.99", "Ga -4.40 0.00 -0.52", "O -4.15 -1.49 0.65", "O -4.15 1.49 0.65", "O 2.59 -3.08 -1.97", "O 2.59 3.08 -1.97"], "highest_saddle": ["Cr 0.00 0.00 0.00", "O 0.21 1.76 -0.34", "O 0.21 -1.76 -0.34", "O -1.92 0.00 0.60", "O 1.69 0.00 1.35", "O 2.06 0.00 -1.10", "O -1.20 0.00 -2.36", "Ga 2.13 1.68 -0.04", "Ga 2.13 -1.68 -0.04", "Ga -2.50 0.00 -1.16", "O -0.45 1.51 2.39", "O -0.45 -1.51 2.39", "Ga 0.53 0.00 2.82", "Ga -0.94 3.12 -0.66", "Ga -0.94 -3.12 -0.66", "Ga 1.82 0.00 -2.95", "Ga -2.35 1.54 2.08", "Ga -2.35 -1.54 2.08", "O 0.89 1.55 -3.23", "O 0.89 -1.55 -3.23", "O -2.28 2.98 0.64", "O -2.28 -2.98 0.64", "O 1.88 3.08 1.39", "O 1.88 -3.08 1.39", "Ga -0.99 1.56 -3.61", "Ga -0.99 -1.56 -3.61", "Ga 0.53 3.05 2.69", "Ga 0.53 -3.05 2.69", "O -1.42 3.03 -2.42", "O -1.42 -3.03 -2.42", "O 2.45 3.13 -1.21", "O 2.45 -3.13 -1.21", "O -2.72 0.00 3.17", "O -3.80 1.36 -1.20", "O -3.80 -1.36 -1.20", "O 3.91 1.48 0.66", "O 3.91 -1.48 0.66", "Ga 3.75 0.00 2.07"]}, "notes_on_the_results": {"doubts": ["In r²SCAN a form with the displaced host atom further from the guest, or the host further rearranged, lies up to 0.3 eV below the lowest compact form. It isn't the zero here, so the barrier may be too low by that much, or the defect may break up before it travels.", "By the program's test, r²SCAN's top is a crossing of two electronic states, and not a smooth saddle."]}, "warnings_in_any_run_including_those_set_aside": {"cutoff_below_recommended": "The cutoff of 420 eV is below the recommended 500 eV.", "changed_orbitals": "An atom's p, d or f electrons moved to other orbitals or atoms between two SCF runs.", "changed_spin": "The magnetic moment of an atom or the cell changed by 0.3 Bohr magnetons between two SCF runs.", "neb_electronic_states": "The barrier may be based on energies from two different electronic states.", "band_order_not_read": "Two electronic states cross at the path's highest point.", "neb_end_point": "The last end point is at least 0.076 eV higher than another geometry on the same side of the energy maximum, so the barrier from this end point is underestimated.", "barrier_in_doubt": "Irregular forces or failed SCFs left it unclear whether the highest-energy image is a first-order saddle point."}, "run_times": ["a first look at one charge, with several r²SCAN relaxations side by side, in our DFT code (91 atoms): 560 s on 16 vCPUs (AMD EPYC).", "a stretch of the search, which is many r²SCAN relaxations and elastic bands, in our DFT code, 6 runs (91 atoms): 5,981 to 6,627 s each on 16 vCPUs (AMD EPYC).", "r²SCAN single point, in our DFT code, 4 runs (91 atoms): 22 to 43 s each on 16 vCPUs (AMD EPYC).", "a stretch of the search, which is many r²SCAN relaxations and elastic bands, in our DFT code, 5 runs (241 atoms): 2,418 to 8,545 s each on 32 vCPUs (AMD EPYC).", "r²SCAN single point, at the higher cutoff and on the finer mesh, in our DFT code, 7 runs (241 atoms): 530 to 758 s each on 16 vCPUs (AMD EPYC).", "relaxations in r²SCAN and then in HSE06, in our DFT code, 3 runs (91 atoms): 201 to 218 s each on 16 vCPUs (AMD EPYC).", "elastic bands in r²SCAN and then in HSE06, with their ends' relaxations, in our DFT code, 4 runs (91 atoms): 1,109 to 2,421 s each on 16 vCPUs (AMD EPYC).", "HSE06 single point, in our DFT code (91 atoms): 182 s on 16 vCPUs (AMD EPYC)."]}